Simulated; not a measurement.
{"material": "amorphous Sn₆₅Zn₂₂W₁₃ oxide", "family": "amorphous oxide semiconductors", "design": {"base": "Sn", "second": "Zn", "second_percent": 22, "third": "W", "third_percent": 13, "fourth": null, "fourth_percent": 0}, "nominal_atomic_percent": {"O": 65.64, "Sn": 22.34, "W": 4.47, "Zn": 7.56}, "method": "The learned potential PET-MAD-S 1.6 cooled 6 melts of about 100 atoms (starting temperature 3400 to 3700 K) at 74 to 80 K/ps, with its pressure corrected to DFT's, to 45% of their starting temperature, and then to 300 K in a few ps. r²SCAN+rVV10 then relaxed each glass's atoms and volume at 0 K. Springs kept the hot anions from pairing. So fast a quench leaves more disorder than a real glass has, and the composition may really crystallise or unmix. VASP then calculated the cells in r²SCAN+rVV10 at one k-point, without spin. A cell counts as relaxed if no force is over 0.15 eV/Å. A learned potential proposes how the ions follow a strain or a field, and directions in which it slides are pinned. That can leave one cell's modulus a fifth too high. The moduli are Voigt's averages, an upper bound. Neighbours are counted within 1.32 times the cation's usual distance to its three nearest anions, and their means are over the cations. The mean bond length averages each kind of bond's median. The formation energy is from the elements' crystals and molecules, whose runs had their own cutoff and k-meshes, with no correction. The electrons' responses are plain r²SCAN's. ε∞ is from our DFT code, by perturbation theory on a 3×3×3 mesh, with the cells as VASP had relaxed them. The ions' part of κ is VASP's, with Born charges from a finite field at one k-point. The spectrum is VASP's, of independent electrons on a 3×3×3 mesh, with the empty bands raised by HSE06's shift. Tauc's line is fitted where α is 30,000 to 200,000 per cm, and no gap is given where it ends well below the cells' lowest transitions. The index is at 633 nm, from our DFT code's ε∞, with that spectrum's dispersion.", "check_against_measurements": {"summary": "Against measurements on dense films and bulk glasses of oxides and oxynitrides, this method's mean error, and its root-mean-square error in a change, were: density 1% low and 5% (45 cases); Young's modulus 18% low and 21% (29 cases); index 1% high and 3% (34 cases); dielectric constant κ 3% low and 37% (76 cases); Tauc gap 13% low and 23% (31 cases, and 1 with no value). Over amorphous materials of all sorts, they were 1% high and 2% for 50 bond lengths, and 1% high and 13% for 53 coordination numbers. No formation energy or thermal conductivity was compared. Those cases had ε∞ from VASP's finite field at one k-point, so the index and κ with our DFT code's ε∞ haven't been compared with measurements.", "properties": {"density": {"bar": "met", "least_change_taken_as_resolved": "12%"}, "Young's modulus": {"bar": "missed, with an error in a change of 21% (23% among films), against a bar of 11% and 64% for predicting no change", "least_change_taken_as_resolved": "26%"}, "refractive index": {"bar": "missed, with an error in a change of 4.1% among films, against a bar of 3.5% and 19% for predicting no change", "least_change_taken_as_resolved": "7%"}, "dielectric constant κ": {"bar": "missed, with an error in a change of 37% (45% among films), against a bar of 15% and 90% for predicting no change", "least_change_taken_as_resolved": "57%"}, "mean bond length": {"bar": "missed, with an error in a change of 2.7% among films, against a bar of 2% and 22% for predicting no change", "least_change_taken_as_resolved": "4%"}, "mean coordination number": {"bar": "missed, with an error in a change of 13% (15% among films), against a bar of 10% and 69% for predicting no change", "least_change_taken_as_resolved": "17%"}}}, "density_g_per_cm3": {"mean": 6.506, "standard_error": 0.022, "cells": 6}, "youngs_modulus_gpa": {"mean": 110.916, "standard_error": 4.567, "cells": 6}, "refractive_index": {"mean": 2.115, "standard_error": 0.004, "cells": 4}, "static_dielectric_constant": {"mean": 15.245, "standard_error": 0.581, "cells": 4}, "tauc_gap_ev": {"mean": 3.015, "standard_error": 0.089, "cells": 4}, "mean_coordination": {"mean": 5.495, "standard_error": 0.031, "cells": 6}, "mean_bond_length_angstrom": {"mean": 2.03, "standard_error": 0.005, "cells": 6}, "formation_energy_ev_per_atom": {"mean": -1.803, "standard_error": 0.005, "cells": 6}, "reuss_lower_bound_on_youngs_modulus_gpa": 99.377, "neighbours": {"O": {"Sn": {"number": 1.975, "median_distance_angstrom": 2.066}, "W": {"number": 0.371, "median_distance_angstrom": 1.864}, "Zn": {"number": 0.528, "median_distance_angstrom": 2.011}}, "Sn": {"O": {"number": 5.806, "median_distance_angstrom": 2.066}}, "W": {"O": {"number": 5.407, "median_distance_angstrom": 1.864}}, "Zn": {"O": {"number": 4.622, "median_distance_angstrom": 2.011}}}, "spectrum": {"note": "Near and below the gap it includes the defect states that so fast a quench leaves.", "photon_energy_ev": [2.0, 2.5, 3.0, 3.5, 4.0, 4.5, 5.0, 5.5, 6.0], "epsilon_2": [0.0, 0.0, 0.044, 0.264, 0.632, 1.164, 1.776, 2.489, 3.038]}, "notes_on_the_results": {"remarks": ["HSE06's highest filled and lowest empty levels at Γ, which may be a defect's, lie 2.62, 2.89, 2.65, 2.82 eV apart in the cells. It puts the six levels on each side of the gap 1.14 eV further apart, on average, than r²SCAN does.", "Tauc's line is fitted to the cells' mean r²SCAN spectrum of independent electrons, raised by that much, where α is 30,000 to 200,000 cm⁻¹. α first reaches 10,000 cm⁻¹ at 3.30 eV and 100,000 cm⁻¹ at 4.45 eV.", "The cells' own indices are 2.123, 2.105, 2.115, 2.115, and those cells' mean density is 6.523 g/cm³."]}, "run_times": ["melt and quench on the learned potential PET-MAD-S 1.6, 6 runs (98 to 101 atoms): 2,464 to 4,513 s each on 16 vCPUs (AMD EPYC, Intel Xeon).", "r²SCAN response to a field in our DFT code, 4 runs (98 to 101 atoms): 29 to 32 s each on one H100."]}